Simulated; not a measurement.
{"material": "AlN with Ca on 8.33% of the cation sites and Ti on 8.33% of the cation sites, as a (0001) film at -2% biaxial strain", "wanted": "its permittivity, stiffness and piezoelectric constants", "series": ["AlN with 4 X on cation sites and 4 Ti on cation sites, in a cell of 48 formula units, as a film at -2% strain: the element X changes", "AlN with 4 Ca on cation sites and 4 Ti on cation sites, in a cell of 48 formula units, as a film: the strain changes", "AlN with 4 Ca on cation sites and 4 X on cation sites, in a cell of 48 formula units, as a film at -2% strain: the element X changes", "AlN with n Ca on cation sites and n Ti on cation sites, in a cell of 48 formula units, as a film at -2% strain: the number n changes"], "method": "Plane-wave PAW DFT in our DFT code, at 0 K, in a neutral periodic cell of 48 formula units, Al40Ca4Ti4N48, with a smooth cutoff centred at 570 eV (510 in HSE06). Structures were searched with the learned potential PET-MAD, and relaxed on the forces of r²SCAN+rVV10. The cations are in one fixed quasi-random arrangement. The film is a bulk cell with no surfaces, whose plane is held at this strain from the same composition's stress-free wurtzite phase (positive is tensile). Its height is free. Values in r²SCAN, PBEsol and LDA are each relaxed again in that functional, on its own lattice. Gaps are between the last filled and the first empty level on four k-points that include Γ, after a search for lower electronic states, and HSE06's are on the r²SCAN+rVV10 structures. Optical permittivities and Born charges are by perturbation theory, on k-points that our DFT code refines. The ions' harmonic response, the stiffness and the Berry phases are by finite differences on the k-point (¼, ¼, ¼).", "definitions": "Permittivities are relative and at fixed strain, stiffnesses are at fixed field, and piezoelectric constants are the proper ones. All are those of one domain, with no part from moving walls, hopping defects or a change of phase. Axis 3 is c, from a cation to the anion that it bonds along c, and the tensors are averaged about it. d33f = e33/C33 and e31f = e31 − e33·C13/C33 are a clamped film's, kt² = e33²/(e33² + ε₀·ε33·C33), and the sound speed is the longitudinal one at open circuit. Stiffnesses are the slopes of the stress in the strained state, and C13 is that of σ3. The effective polar frequency is that at which one vibration with all the Born charges' strength would give the ions' part of the permittivity. The shifts are means along axis 3, for a field or a strain along it, and linearity is tested only there. Coordinations are Hoppe's effective ones.", "known_errors": ["Mean errors of r²SCAN+rVV10 against measurements at room temperature, with marks that were set beforehand: undoped wurtzites' stiffness, 5% on 15 values (mark 10%); undoped wurtzites' piezoelectric constants, 17% on 6 values (mark 20%); undoped wurtzites' static permittivity, 8% on 5 values (mark 15%); AlScN's stiffness, 5% on 14 values (mark 10%) and 8% on 6 changes with doping (mark 50%); AlScN's piezoelectric constants e, 10% on 11 values (mark 20%) and 22% on 2 changes with doping (mark 50%); AlScN's piezoelectric constants d, 13% on 7 values (mark 30%); d33 in wurtzite alloys other than AlScN, 57% on 4 values (mark 30%), which misses; their gain in d33, 37% on 6 changes with doping (mark 50%); AlN alloys' coupling, 36% on 7 values (mark 30%) and 65% on 2 changes with doping (mark 50%), which misses; AlN alloys' sound speed, 6% on 5 values (mark 7%) and 20% on 3 changes with doping (mark 50%); AlN alloys' static permittivity, 19% on 8 values (mark 20%); wurtzites' optical permittivity, 12% on 11 values (mark 10%) and 37% on 5 changes with doping (mark 50%), which misses.", "For AlN and its alloys alone, the sizes were off by these amounts: static permittivity −35 to +15% (9 values); constants e −13 to +24% (14 values); constants d −22 to +28% (9 values); coupling −4 to +94% (7 values); stiffness −16 to +14% (19 values); optical permittivity −6 to −3% (3 values).", "Most alloys' measured values are films' or resonators', and laboratories differ by up to about half, so that error may not all be the method's. Strained films, GaN's piezoelectric constants and hosts other than AlN, GaN and ZnO weren't checked against measurements.", "Against denser k-meshes, in three alloys, the semilocal permittivities, stiffnesses and e33 moved by 0.2% at most, and the shears' e by under 2%.", "In 8 polar cells VASP, along our DFT code's patterns of shifts, differed on average by 12.6% in the ions' part of ε33, 1.2% in e33 and 0.3% in C33.", "In 12 nitride alloys, the standard deviation between two or three quasi-random arrangements was 0 to 8% in e33, 1 to 12% in d33f and 0 to 5% in ε33."], "phases": {"wurtzite": {"static_permittivity_33": {"r²SCAN+rVV10": 10.92, "r²SCAN": 10.98, "PBEsol": 11.72, "LDA": 11.43}, "static_permittivity_11": {"r²SCAN+rVV10": 8.74, "r²SCAN": 8.75, "PBEsol": 9.34, "LDA": 9.16}, "optical_permittivity_33": {"r²SCAN+rVV10": 4.99, "r²SCAN": 4.97, "PBEsol": 5.47, "LDA": 5.39}, "optical_permittivity_11": {"r²SCAN+rVV10": 4.68, "r²SCAN": 4.67, "PBEsol": 5.11, "LDA": 5.05}, "e33_C_per_m2": {"r²SCAN+rVV10": 1.24, "r²SCAN": 1.2, "PBEsol": 1.33, "LDA": 1.4}, "e31_C_per_m2": {"r²SCAN+rVV10": -0.64, "r²SCAN": -0.62, "PBEsol": -0.66, "LDA": -0.69}, "e15_C_per_m2": {"r²SCAN+rVV10": -0.47, "r²SCAN": -0.45, "PBEsol": -0.49, "LDA": -0.51}, "d33f_pm_per_V": {"r²SCAN+rVV10": 3.58, "r²SCAN": 3.46, "PBEsol": 4.14, "LDA": 4.16}, "e31f_C_per_m2": {"r²SCAN+rVV10": -1.07, "r²SCAN": -1.03, "PBEsol": -1.16, "LDA": -1.22}, "thickness_coupling_kt2_percent": {"r²SCAN+rVV10": 4.4, "r²SCAN": 4.1, "PBEsol": 5.0, "LDA": 5.4}, "C33_GPa": {"r²SCAN+rVV10": 347, "r²SCAN": 346, "PBEsol": 321, "LDA": 335}, "C11_GPa": {"r²SCAN+rVV10": 365, "r²SCAN": 364, "PBEsol": 339, "LDA": 355}, "C12_GPa": {"r²SCAN+rVV10": 162, "r²SCAN": 160, "PBEsol": 157, "LDA": 166}, "C13_GPa": {"r²SCAN+rVV10": 122, "r²SCAN": 120, "PBEsol": 120, "LDA": 128}, "C44_GPa": {"r²SCAN+rVV10": 92, "r²SCAN": 93, "PBEsol": 84, "LDA": 87}, "sound_speed_along_c_km_per_s": {"r²SCAN+rVV10": 10.34, "r²SCAN": 10.32, "PBEsol": 10.0, "LDA": 10.12}, "gap_eV": {"r²SCAN+rVV10": 1.98, "r²SCAN": 1.98, "PBEsol": 1.72, "LDA": 1.7, "HSE06": 2.94}, "lattice_constants_A": {"r²SCAN+rVV10": [3.116, 5.096], "r²SCAN": [3.12, 5.103], "PBEsol": [3.123, 5.101], "LDA": [3.099, 5.058]}, "what_explains_them_in_r²SCAN+rVV10": {"c_over_a": 1.635, "mean_u": 0.3788, "least_and_most_buckling_of_a_column_A": [0.35, 0.71], "volume_per_cation_site_A3": 21.43, "density_g_per_cm3": 3.396, "by_element": {"Al": {"coordination": 3.9, "bond_A": 1.879, "bader_charge_e": 2.5, "born_charge_11_33_e": [2.58, 2.71], "shift_against_N_pm_per_MV_per_cm": 0.23, "shift_against_N_pm_per_percent_of_strain": 0.7}, "Ca": {"coordination": 4.0, "bond_A": 2.22, "bader_charge_e": 1.42, "born_charge_11_33_e": [2.21, 2.38], "shift_against_N_pm_per_MV_per_cm": 0.22, "shift_against_N_pm_per_percent_of_strain": 2.3}, "Ti": {"coordination": 4.0, "bond_A": 1.922, "bader_charge_e": 2.04, "born_charge_11_33_e": [3.49, 3.85], "shift_against_N_pm_per_MV_per_cm": 0.34, "shift_against_N_pm_per_percent_of_strain": 1.52}, "N": {"coordination": 3.7, "bond_A": 1.888, "bader_charge_e": -2.37, "born_charge_11_33_e": [-2.62, -2.78]}}, "mean_stress_in_the_plane_GPa": -8.3, "effective_polar_frequency_11_33_per_cm": [649, 568], "ions'_part_of_the_permittivity_33": {"linear": 5.93, "between fields of ±1 MV/cm": 5.93}, "with_the_ions_clamped": {"e33_C_per_m2": -0.6, "C33_GPa": 456}, "ions'_part_of_e33_C_per_m2": {"linear": 1.84, "between strains of ±0.5%": 1.84}}}}, "changes": {"from": "AlN with Ca on 8.33% of the cation sites and Ti on 8.33% of the cation sites, as a (0001) film at 0% biaxial strain", "the wurtzite phase's static permittivity along c": {"r²SCAN+rVV10": -0.39, "r²SCAN": -0.39, "PBEsol": -0.46, "LDA": -0.45, "methods_agree_on_the_sign": "yes"}, "the wurtzite phase's e33, in C/m²": {"r²SCAN+rVV10": -0.43, "r²SCAN": -0.42, "PBEsol": -0.45, "LDA": -0.47, "methods_agree_on_the_sign": "yes"}, "the wurtzite phase's d33 with its plane clamped, in pm/V": {"r²SCAN+rVV10": -2.04, "r²SCAN": -1.99, "PBEsol": -2.43, "LDA": -2.43, "methods_agree_on_the_sign": "yes"}, "the wurtzite phase's thickness coupling kt², in %": {"r²SCAN+rVV10": -4.2, "r²SCAN": -4.0, "PBEsol": -4.8, "LDA": -5.1, "methods_agree_on_the_sign": "yes"}, "the wurtzite phase's C33, in GPa": {"r²SCAN+rVV10": 49, "r²SCAN": 48, "PBEsol": 49, "LDA": 52, "methods_agree_on_the_sign": "yes"}}, "r²SCAN+rVV10_structure_of_the_wurtzite_phase": {"cell_A": [[9.349, 0.0, 0.0], [0.0, 10.795, 0.0], [0.0, 0.0, 10.192]], "fractional_positions": {"Al": "0.0002 0.9991 0.9988; 0.1653 0.2477 0.9957; 0.0014 0.1640 0.2487; 0.1601 0.4076 0.2527; 0.9983 0.9989 0.5006; 0.1636 0.2521 0.4996; 0.9975 0.1661 0.7479; 0.1620 0.4105 0.7454; 0.0051 0.5008 0.9942; 0.1597 0.7533 0.0076; 0.9986 0.6670 0.2567; 0.1622 0.9223 0.2503; 0.9965 0.5018 0.5066; 0.1581 0.7542 0.4996; 0.9991 0.6684 0.7482; 0.1588 0.9168 0.7556; 0.3315 0.9957 0.9938; 0.5007 0.2552 0.0042; 0.3318 0.1701 0.2433; 0.5028 0.4084 0.2499; 0.4999 0.2486 0.4944; 0.3327 0.1584 0.7543; 0.3281 0.4940 0.0185; 0.5018 0.7475 0.0049; 0.5045 0.9251 0.2566; 0.5057 0.7529 0.4996; 0.5001 0.9131 0.7514; 0.8323 0.2556 0.9908; 0.6673 0.1631 0.2562; 0.6702 0.9979 0.5034; 0.8348 0.2467 0.5008; 0.6654 0.1667 0.7412; 0.8365 0.4184 0.7499; 0.6679 0.5018 0.9988; 0.8395 0.7491 0.9935; 0.8356 0.9214 0.2573; 0.6735 0.5009 0.5031; 0.8372 0.7527 0.5050; 0.6742 0.6706 0.7464; 0.8399 0.9152 0.7477", "Ca": "0.3321 0.0090 0.5037; 0.5006 0.4065 0.7524; 0.3320 0.6676 0.7666; 0.6671 0.0062 0.9900", "Ti": "0.3294 0.6694 0.2320; 0.3288 0.4968 0.4824; 0.8376 0.4143 0.2479; 0.6725 0.6706 0.2516", "N": "0.9970 0.0023 0.1862; 0.1614 0.2492 0.1817; 0.9995 0.1661 0.4363; 0.1485 0.4157 0.4347; 0.9996 0.0046 0.6868; 0.1655 0.2451 0.6890; 0.9971 0.1672 0.9367; 0.1701 0.4157 0.9369; 0.0039 0.5021 0.1856; 0.1556 0.7540 0.1943; 0.9954 0.6621 0.4398; 0.1436 0.9087 0.4277; 0.0013 0.4995 0.6919; 0.1458 0.7609 0.6808; 0.0050 0.6635 0.9385; 0.1631 0.9147 0.9460; 0.3336 0.0001 0.1905; 0.5056 0.2456 0.1900; 0.3290 0.2006 0.4202; 0.5140 0.4178 0.4374; 0.3280 0.9929 0.7204; 0.4936 0.2187 0.6708; 0.3355 0.1688 0.9440; 0.4961 0.4244 0.9745; 0.3291 0.4903 0.2100; 0.5070 0.7561 0.1937; 0.3324 0.6742 0.4304; 0.5207 0.9082 0.4346; 0.3093 0.4889 0.6569; 0.5215 0.7555 0.6785; 0.3287 0.6623 0.9986; 0.4792 0.8975 0.9337; 0.6716 0.0012 0.2084; 0.8332 0.2486 0.1852; 0.6702 0.1669 0.4409; 0.8357 0.4144 0.4361; 0.6717 0.9981 0.6956; 0.8349 0.2534 0.6856; 0.6632 0.2016 0.9206; 0.8371 0.4230 0.9410; 0.6683 0.5004 0.1913; 0.8387 0.7527 0.1879; 0.6733 0.6648 0.4365; 0.8351 0.9155 0.4438; 0.6897 0.5108 0.6821; 0.8372 0.7508 0.6886; 0.6682 0.6666 0.9414; 0.8578 0.9041 0.9285"}}, "run_times": ["one phase's search with PET-MAD, and its r²SCAN+rVV10 relaxations in our DFT code, 2 runs (96 atoms): 167 to 256 s each on 8 vCPUs (AMD EPYC).", "one phase's r²SCAN+rVV10 relaxations in our DFT code as a clamped film, with starts and steps from PET-MAD (96 atoms): 94 s on 8 vCPUs (AMD EPYC).", "r²SCAN+rVV10 relaxations and responses to fields and strains, for 1 phase, in our DFT code (96 atoms): 617 s on 16 vCPUs (AMD EPYC).", "the phases relaxed again in r²SCAN, in our DFT code, with steps from PET-MAD (96 atoms): 46 s on 8 vCPUs (AMD EPYC).", "r²SCAN relaxations and responses to fields and strains, for 1 phase, in our DFT code (96 atoms): 410 s on 16 vCPUs (AMD EPYC).", "the phases relaxed again in PBEsol, in our DFT code, with steps from PET-MAD (96 atoms): 74 s on 8 vCPUs (AMD EPYC).", "PBEsol relaxations and responses to fields and strains, for 1 phase, in our DFT code (96 atoms): 500 s on 16 vCPUs (Intel Xeon Platinum 8488C).", "the phases relaxed again in LDA, in our DFT code, with steps from PET-MAD (96 atoms): 75 s on 8 vCPUs (AMD EPYC).", "LDA relaxations and responses to fields and strains, for 1 phase, in our DFT code (96 atoms): 321 s on 16 vCPUs (Intel Xeon).", "HSE06 single points in our DFT code, with a search for lower electronic states (96 atoms): 145 s on 16 vCPUs (Intel Xeon)."]}